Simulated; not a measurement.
{"subject": "A step of wet etching: the Si–B bond of Si(OH)₃–BH₃⁻, attacked in water by HF, with 3 further water molecules", "context": "The cluster is a free molecule that stands for one site of boron-doped silicon, with no lattice to hold it. The etchant is met in dilute HF. Clusters and etchants are crossed systematically, so this needn't be a workable etch, and one step's rate isn't a film's etch rate.", "cluster_smiles": "O[Si:1](O)(O)[BH3-:2]", "etchant_smiles": "[FH:3]", "numbered_atoms": "1 is the centre, 2 leaves it, and 3 or an atom like it attacks. Protons on N, O, S and halogens are free to move, so the names are of the starting forms.", "total_charge": -1, "method": {"search": "A learned potential (OrbMol-v2), with a correction for the solvent that we fitted to DFT, searched at random for the complexes, intermediates and saddles, with protons passing directly or by way of the other molecules. It kept only paths on which the named etchant breaks the named bond, though a water may bind the centre too, and which leave the cluster's other bonds whole. So an attack by another of the molecules, on another bond or on a capping group may be faster. Most of that search ran on a quicker network that we taught to copy the potential, which then refined the lowest. All structures are closed shells, so no path by way of radicals, or of the solid's own electrons and holes, was searched.", "structures_and_vibrations": "B3LYP-D4 in PySCF, in a C-PCM continuum of water with SMD's radii (but at least 2 Å for metals), then converged the lowest candidates, followed each saddle downhill to both its ends by relaxations in short steps, and gave the vibrations, by differences of its forces. Its basis is def2-SVP on H to F, and def2-TZVP on heavier atoms without the main groups' f functions, with diffuse functions on N, chalcogens and halogens. Every structure, vibration and energy here is from DFT or beyond. ", "energies": "Final energies are single points by PySCF, in the def2-TZVPD basis with density fitting, in SMD's continuum of water at 25 °C, with SMD18's radii for Br and I and at least 2 Å for each metal. Elements past Kr have def2's scalar-relativistic core potentials, and there is no other relativity, no spin–orbit coupling and no counterpoise correction. The second continuum is C-PCM, with 1.2 times the van der Waals radii (1.32 Å for H, and at least 2.4 Å for metals) and no surface tensions. The values in a vacuum are on the same structures. There most ions with two or more negative charges don't bind their last electrons, which only the basis holds in. CCSD(T) is a composite estimate of its basis limit in a vacuum, with ωB97M-V's solvation energy added: Hartree–Fock in quadruple zeta, MP2's correlation extrapolated from triple and quadruple zeta (both by PySCF), and Psi4's DLPNO-CCSD(T) less its local MP2 in triple zeta, with its normal cut-offs, but for a tight one on pairs and looser ones on triples. The bases are jun-cc-pV(n+d)Z for H, B to F and Al to Cl, cc-pwCVnZ for the d block, and aug-cc-pwCVnZ less its highest diffuse shell for the heavier p block, with core potentials from Cu on. The d block's outer cores and the heavier p block's d shells are correlated, and other cores are frozen. On 14 small reactions of ours, the local approximation was 0.014 eV (0.6% of their mean size) from canonical CCSD(T) on average, and at most 0.04 eV (3%), and bound every complex a little too weakly.", "charges_and_bond_orders": "Charges, Wiberg's bond orders (both in intrinsic atomic orbitals) and frontier levels are ωB97M-V's in SMD. Atoms are numbered by their lines in that point's own structure, and angles are in degrees.", "free_energies": "A free energy adds to each method's energy the zero-point and thermal terms of a rigid rotor and harmonic oscillator, with Grimme's free-rotor entropy for soft modes, at 1 mol/L. Each state is the lowest arrangement that was found for it, with no symmetry number or entropy of conformers, so values are for one bond. Changes of conformer and of hydrogen bonds, the moves of protons away from an intermediate's centre or within the reactants' and products' complexes, and a metal's uptake of water are all taken to be fast.", "barriers_and_rates": "The barrier is the largest rise in free energy along the path, from the separate reactants, their complex, or any intermediate that is reached before that rise's top. B3LYP-D4, with estimated thermal terms, judges which minima off the path are so reached. But where such a minimum seemed deep enough to raise the barrier, and its way in lay within about 30 kJ/mol of that top, ωB97M-V at 25 °C settles it for all methods. Every method's barrier is along the path that is lowest by ωB97M-V, which needn't be its own lowest. Rates are Eyring's, with no tunnelling or recrossing. The continuum is that of pure water at 25 °C at every temperature, which is a rough stand-in for a hot or concentrated bath, and its own entropy is counted in the energy. Bringing molecules together costs a gas's entropy here, so a barrier from the separate reactants probably grows too fast with temperature, by roughly 15 kJ/mol in 100 K, and these rates give no reliable activation energy."}, "known_errors": "These calculations missed their check against measurements, in every method. On 31 measured rates of molecules in water, ωB97M-V's barriers are 13 kJ/mol (17%) off on average, which is over a hundredfold in rate. It orders 49 of 53 clearly different pairs of molecules' rates rightly, but its differences are about as far off as the measured ones are large. Against 19 etch rates of Si, Ge and their compounds, each taken as one site's barrier, it's 27 kJ/mol (30%) off, and orders only 16 of 21 clear pairs rightly, so it doesn't predict selectivities. Its 22 activation energies are 30 kJ/mol (51%) too low on average. No molecule tested an oxidation, fluoride's attack on Si, or any bond of Si or Ge but Si–O, and nothing tested HfO₂, ZrO₂, a low-k film or any III–V compound but AlN. In our own tests, three new searches in place of the one, with an earlier and less thorough way of following them up, moved 102 barriers by 4 kJ/mol (6%) on average, 13 of them by over 10, and by at most 26. Converging and vibrating the structures again in a triple-zeta basis on every atom moved 21 smaller cases' barriers by 1.2 kJ/mol (1.4%) on average, and by at most 4. The forces leave out the grid's response. Adding it, on a finer grid, moved 34 structures' free energies by 0.3 kJ/mol on average (0.4% of a typical barrier), and by at most 3.", "separate_reactants": {"about": "The zero of every level is the cluster alone at 1 mol/L, and the etchant together with its waters at 1 mol/L, each in the continuum.", "cluster": {"centre": "Si2", "centre's_charge": 1.61, "centre's_neighbours": [{"atoms": "Si2–B1", "group": "BH₃, which leaves", "length_ang": 1.974, "bond_order": 0.97, "charge": -0.82}, {"atoms": "Si2–O3", "group": "OH", "length_ang": 1.688, "bond_order": 0.71, "charge": -0.93, "hydrogen_bonds_accepted": 0, "angle_from_the_leaving_atom": 111}, {"atoms": "Si2–O4", "group": "OH", "length_ang": 1.681, "bond_order": 0.72, "charge": -0.93, "hydrogen_bonds_accepted": 0, "angle_from_the_leaving_atom": 114}, {"atoms": "Si2–O5", "group": "OH", "length_ang": 1.693, "bond_order": 0.69, "charge": -0.94, "hydrogen_bonds_accepted": 0, "angle_from_the_leaving_atom": 118}], "highest_filled_eV": -9.027, "lowest_empty_eV": 0.814}, "etchant_with_its_waters": {"molecules": "HF + 3 H₂O", "highest_filled_eV": -11.694}}, "mechanism": "direct: no adduct of the new group was found to lie on the path", "lowest_path_found": [{"point": "the reactants' complex", "molecules": "BSiH₆O₃⁻ + HF + 3 H₂O", "free_energy_at_25_C_kJ_per_mol": {"ωB97M-V": 15.5, "PBE0-D3(BJ)": 8.6, "r²SCAN-D4": 6.4, "LC-ωPBE-D3(BJ)": 15.1, "CCSD(T)": 18.9, "ωB97M-V in C-PCM": 8.2}, "energy_without_thermal_terms_by_ωB97M-V_kJ_per_mol": -36.4, "centre": "Si2", "centre's_charge": 1.61, "centre's_neighbours": [{"atoms": "Si2–B5", "group": "BH₃, which leaves", "length_ang": 1.974, "bond_order": 0.98, "charge": -0.82}, {"atoms": "Si2–O1", "group": "OH", "length_ang": 1.702, "bond_order": 0.67, "charge": -0.89, "hydrogen_bonds_accepted": 1, "angle_from_the_leaving_atom": 115}, {"atoms": "Si2–O3", "group": "OH", "length_ang": 1.665, "bond_order": 0.76, "charge": -0.94, "hydrogen_bonds_accepted": 0, "angle_from_the_leaving_atom": 115}, {"atoms": "Si2–O4", "group": "OH", "length_ang": 1.696, "bond_order": 0.67, "charge": -0.88, "hydrogen_bonds_accepted": 1, "angle_from_the_leaving_atom": 117}]}, {"point": "saddle 1", "what": "Between the two ends of its descents, H16 moves from F6 to B5.", "unstable_mode_per_cm": "481i", "that_mode_mostly_changes": ["F6–H16", "B5–H16"], "free_energy_at_25_C_kJ_per_mol": {"ωB97M-V": 78.3, "PBE0-D3(BJ)": 68.6, "r²SCAN-D4": 58.5, "LC-ωPBE-D3(BJ)": 75.2, "CCSD(T)": 79.6, "ωB97M-V in C-PCM": 72.6}, "energy_without_thermal_terms_by_ωB97M-V_kJ_per_mol": 26.4, "centre": "Si2", "centre's_charge": 1.68, "centre's_neighbours": [{"atoms": "Si2–B5", "group": "BH₃, which leaves", "length_ang": 2.0, "bond_order": 0.87, "charge": -0.68}, {"atoms": "Si2–O1", "group": "OH", "length_ang": 1.67, "bond_order": 0.72, "charge": -0.92, "hydrogen_bonds_accepted": 0, "angle_from_the_leaving_atom": 109}, {"atoms": "Si2–O3", "group": "OH", "length_ang": 1.656, "bond_order": 0.74, "charge": -0.95, "hydrogen_bonds_accepted": 0, "angle_from_the_leaving_atom": 117}, {"atoms": "Si2–O4", "group": "OH", "length_ang": 1.663, "bond_order": 0.73, "charge": -0.95, "hydrogen_bonds_accepted": 0, "angle_from_the_leaving_atom": 115}], "other_changing_bonds": [{"atoms": "B5–H16", "length_ang": 1.512, "bond_order": 0.34}, {"atoms": "F6–H16", "length_ang": 1.475, "bond_order": 0.16}]}, {"point": "intermediate 1", "what": "an intermediate with the bond whole", "molecules": "BSiH₇O₃ + F⁻ + 3 H₂O", "free_energy_at_25_C_kJ_per_mol": {"ωB97M-V": 15.0, "PBE0-D3(BJ)": 11.1, "r²SCAN-D4": -1.5, "LC-ωPBE-D3(BJ)": 12.9, "CCSD(T)": 15.8, "ωB97M-V in C-PCM": 5.3}, "energy_without_thermal_terms_by_ωB97M-V_kJ_per_mol": -47.5, "centre": "Si2", "centre's_charge": 1.85, "centre's_neighbours": [{"atoms": "Si2–B5", "group": "BH₄, which leaves", "length_ang": 2.158, "bond_order": 0.36, "charge": -0.37}, {"atoms": "Si2–O1", "group": "OH", "length_ang": 1.63, "bond_order": 0.78, "charge": -0.94, "hydrogen_bonds_accepted": 0, "angle_from_the_leaving_atom": 102}, {"atoms": "Si2–O3", "group": "OH", "length_ang": 1.636, "bond_order": 0.78, "charge": -0.96, "hydrogen_bonds_accepted": 1, "angle_from_the_leaving_atom": 118}, {"atoms": "Si2–O4", "group": "OH", "length_ang": 1.628, "bond_order": 0.78, "charge": -0.94, "hydrogen_bonds_accepted": 0, "angle_from_the_leaving_atom": 101}]}, {"point": "saddle 2", "what": "Between the two ends of its descents, Si2–F6 forms and Si2–B5 breaks.", "unstable_mode_per_cm": "167i", "that_mode_mostly_changes": ["Si2–F6"], "free_energy_at_25_C_kJ_per_mol": {"ωB97M-V": 37.8, "PBE0-D3(BJ)": 46.8, "r²SCAN-D4": 27.5, "LC-ωPBE-D3(BJ)": 47.9, "CCSD(T)": 39.0, "ωB97M-V in C-PCM": 29.6}, "energy_without_thermal_terms_by_ωB97M-V_kJ_per_mol": -19.1, "centre": "Si2", "centre's_charge": 1.88, "centre's_neighbours": [{"atoms": "Si2–B5", "group": "BH₃, which leaves", "length_ang": 2.606, "bond_order": 0.18, "charge": -0.29}, {"atoms": "Si2–O1", "group": "OH", "length_ang": 1.641, "bond_order": 0.77, "charge": -0.91, "hydrogen_bonds_accepted": 0, "angle_from_the_leaving_atom": 111}, {"atoms": "Si2–O3", "group": "OH", "length_ang": 1.617, "bond_order": 0.81, "charge": -0.92, "hydrogen_bonds_accepted": 0, "angle_from_the_leaving_atom": 91}, {"atoms": "Si2–O4", "group": "OH", "length_ang": 1.613, "bond_order": 0.81, "charge": -0.93, "hydrogen_bonds_accepted": 0, "angle_from_the_leaving_atom": 91}, {"atoms": "Si2–F6", "group": "F", "length_ang": 2.456, "bond_order": 0.14, "charge": -0.68, "hydrogen_bonds_accepted": 2, "angle_from_the_leaving_atom": 174}, {"atoms": "Si2–H16", "group": "H", "length_ang": 1.583, "bond_order": 0.34, "charge": -0.15, "angle_from_the_leaving_atom": 24}]}, {"point": "the products' complex", "molecules": "SiH₃O₃F + BH₄⁻ + 3 H₂O", "free_energy_at_25_C_kJ_per_mol": {"ωB97M-V": -106.9, "PBE0-D3(BJ)": -98.3, "r²SCAN-D4": -113.2, "LC-ωPBE-D3(BJ)": -95.9, "CCSD(T)": -109.8, "ωB97M-V in C-PCM": -113.9}, "energy_without_thermal_terms_by_ωB97M-V_kJ_per_mol": -157.2, "centre": "Si2", "centre's_charge": 1.99, "centre's_neighbours": [{"atoms": "Si2–B5", "group": "BH₄, which leaves", "length_ang": 4.048, "bond_order": 0, "charge": -0.56}, {"atoms": "Si2–O1", "group": "OH", "length_ang": 1.612, "bond_order": 0.81, "charge": -0.94, "hydrogen_bonds_accepted": 0}, {"atoms": "Si2–O3", "group": "OH", "length_ang": 1.625, "bond_order": 0.76, "charge": -0.92, "hydrogen_bonds_accepted": 1}, {"atoms": "Si2–O4", "group": "OH", "length_ang": 1.621, "bond_order": 0.78, "charge": -0.91, "hydrogen_bonds_accepted": 0}, {"atoms": "Si2–F6", "group": "F", "length_ang": 1.621, "bond_order": 0.6, "charge": -0.6, "hydrogen_bonds_accepted": 0}]}], "barrier": {"at_25_C_kJ_per_mol": {"ωB97M-V": 78.3, "PBE0-D3(BJ)": 68.6, "r²SCAN-D4": 58.5, "LC-ωPBE-D3(BJ)": 75.2, "CCSD(T)": 79.6, "ωB97M-V in C-PCM": 72.6}, "range_over_the_methods_kJ_per_mol": 21.1, "that_range_as_percent_of_ωB97M-V's_barrier": 27, "by_ωB97M-V_it_runs": "from the separate reactants to saddle 1", "its_parts_by_ωB97M-V_kJ_per_mol": {"energy_in_a_vacuum": -48.3, "the_continuum": 74.7, "zero_point_energy": 2.6, "thermal_enthalpy": -0.8, "minus_T_times_entropy": 50.1}, "the_same_rise_by_the_structures'_B3LYP-D4_kJ_per_mol": 64.7}, "rates": [{"celsius": 25, "barrier_by_ωB97M-V_kJ_per_mol": 78.3, "log10_of_the_rate_per_second_with_1_mol_per_L_of_etchant": {"ωB97M-V": -0.9, "PBE0-D3(BJ)": 0.8, "r²SCAN-D4": 2.5, "LC-ωPBE-D3(BJ)": -0.4, "CCSD(T)": -1.2, "ωB97M-V in C-PCM": 0.1}, "log10_of_the_dilute_rate_constant_from_the_separate_reactants_by_ωB97M-V_L_per_mol_s": -0.9}, {"celsius": 80, "barrier_by_ωB97M-V_kJ_per_mol": 88.2, "log10_of_the_rate_per_second_with_1_mol_per_L_of_etchant": {"ωB97M-V": -0.2, "PBE0-D3(BJ)": 1.3, "r²SCAN-D4": 2.7, "LC-ωPBE-D3(BJ)": 0.3, "CCSD(T)": -0.4, "ωB97M-V in C-PCM": 0.7}}], "net_reaction": {"about": "That bond's reaction with the neutral reagent, between separate molecules in the continuum with no explicit water, each at 1 mol/L but for water, which is pure. Against eight measured equilibria, ωB97M-V's net reactions are 28 kJ/mol (109%) too favourable for the four in which HF replaces a borate's OH, and 6 (47%) off on average for the rest. Against the NBS tables (Wagman et al., J. Phys. Chem. Ref. Data 11, Suppl. 2, 1982), ωB97M-V in SMD hydrates a lone HF 14 kJ/mol (43%) too weakly, and a water 4 kJ/mol (16%) too strongly, which by itself makes the side with HF too high.", "smiles": "F + [BH3-][Si](O)(O)O >> O[Si](O)(O)F + [BH4-]", "free_energy_at_25_C_kJ_per_mol": {"ωB97M-V": -143.2, "PBE0-D3(BJ)": -131.3, "r²SCAN-D4": -148.8, "LC-ωPBE-D3(BJ)": -135.6, "CCSD(T)": -143.8, "ωB97M-V in C-PCM": -142.3}, "energy_without_thermal_terms_by_ωB97M-V_kJ_per_mol": -135.2}, "other_saddles_or_held_points": {"about": "These are the structures' own B3LYP-D4 energies, with no thermal terms, above the reactants' complex. None is on the paths above.", "list": [{"between": ["the products' complex", "an adduct"], "is_a_saddle": true, "energy_kJ_per_mol": -11.3, "changing_bonds_ang": ["Si–B 2.60"]}, {"between": ["intermediate 1", "an adduct"], "is_a_saddle": true, "energy_kJ_per_mol": 38.3, "changing_bonds_ang": ["Si–F 2.52"]}]}, "starts_in_the_search": 9109, "series": ["Si(OH)₃ bound to a dopant, in which what changes is the group that leaves", "Si(OH)₃–BH₃⁻ with each etchant"], "structures_ang": {"the separate cluster": ["B 0.591 -0.943 -1.262", "Si -0.087 0.085 0.281", "O 1.017 1.266 0.770", "O -0.433 -0.864 1.625", "O -1.554 0.910 0.102", "H 1.675 -1.460 -0.970", "H 0.741 -0.168 -2.215", "H -0.230 -1.818 -1.562", "H 0.731 1.865 1.477", "H -0.866 -0.428 2.375", "H -1.585 1.555 -0.620"], "the reactants' complex": ["O -0.087 -0.520 -1.588", "Si 1.199 -0.733 -0.493", "O 0.597 -1.642 0.765", "O 1.270 0.823 0.180", "B 2.867 -1.427 -1.287", "F -2.014 -1.417 1.546", "O -0.150 1.948 2.186", "O -2.450 0.899 1.305", "O -2.094 1.281 -1.321", "H -0.206 -1.223 -2.244", "H -0.341 -1.532 1.035", "H 1.717 1.497 -0.353", "H 3.689 -1.653 -0.392", "H 2.613 -2.470 -1.902", "H 3.311 -0.578 -2.069", "H -2.234 -0.369 1.441", "H 0.421 1.527 1.493", "H 0.144 1.564 3.026", "H -2.388 1.081 0.324", "H -1.643 1.340 1.696", "H -2.841 0.997 -1.869", "H -1.382 0.608 -1.479"], "saddle 1": ["O 3.072 1.022 0.862", "Si 1.525 0.439 0.632", "O 1.869 -0.927 -0.239", "O 0.797 1.566 -0.350", "B 0.666 0.193 2.421", "F -1.519 -0.883 0.765", "O -0.332 -2.257 -1.141", "O -1.205 -0.514 -3.186", "O -1.832 0.991 -0.965", "H 3.160 1.795 1.438", "H 1.107 -1.448 -0.599", "H -0.159 1.456 -0.562", "H -0.589 -0.032 2.654", "H 1.203 -0.695 3.057", "H 0.666 1.284 2.967", "H -0.601 -0.302 1.763", "H -0.856 -1.838 -0.412", "H -0.597 -1.746 -1.939", "H -0.455 -0.086 -3.627", "H -1.481 0.120 -2.482", "H -1.856 0.280 -0.263", "H -2.582 1.580 -0.795"], "intermediate 1": ["O 0.933 -0.704 -1.521", "Si -0.456 0.052 -1.128", "O -0.135 1.284 -0.100", "O -1.623 -0.894 -0.498", "B -1.286 0.519 -3.065", "F 1.611 1.007 1.715", "O 0.358 -0.656 3.238", "O -2.106 -0.751 2.114", "O 3.071 -0.273 0.027", "H 1.752 -0.529 -0.975", "H 0.553 1.179 0.633", "H -1.812 -0.805 0.481", "H -1.038 -0.652 -2.774", "H -2.482 0.636 -3.207", "H -0.532 0.883 -3.938", "H -1.037 1.296 -2.102", "H 0.799 -1.515 3.154", "H 0.885 -0.031 2.661", "H -1.216 -0.711 2.557", "H -2.551 0.073 2.364", "H 2.603 0.257 0.736", "H 3.709 0.336 -0.373"], "saddle 2": ["O 1.056 -1.237 -0.829", "Si 0.040 0.045 -0.970", "O 0.611 1.493 -1.408", "O -1.292 0.031 -0.060", "B -1.396 -0.118 -3.138", "F 1.276 0.422 1.119", "O 0.613 -0.995 3.161", "O -1.558 -1.841 1.796", "O 2.054 2.758 0.495", "H 1.580 -1.145 -0.011", "H 1.128 2.046 -0.763", "H -1.410 -0.680 0.636", "H -2.121 -1.091 -3.031", "H -1.861 0.917 -2.707", "H -0.804 -0.008 -4.197", "H -0.364 -0.495 -2.402", "H 0.927 -0.433 2.394", "H 1.296 -1.671 3.283", "H -0.797 -1.609 2.392", "H -2.355 -1.715 2.333", "H 1.823 1.891 0.935", "H 1.553 3.435 0.974"], "the products' complex": ["O 2.496 0.786 -0.167", "Si 1.009 0.520 0.395", "O 0.093 -0.220 -0.726", "O 1.171 -0.283 1.794", "B -1.779 -0.717 3.057", "F 0.300 1.943 0.714", "O 0.470 0.300 -3.415", "O -2.318 -1.091 -0.119", "O 2.778 1.571 -2.689", "H 2.626 1.116 -1.103", "H -0.828 -0.556 -0.503", "H 0.360 -0.506 2.312", "H -0.674 -1.214 3.331", "H -2.458 -1.583 2.484", "H -2.341 -0.384 4.106", "H -1.638 0.266 2.323", "H 0.274 0.037 -2.486", "H 0.625 -0.533 -3.887", "H -2.457 -2.007 -0.407", "H -2.333 -1.130 0.865", "H 2.660 2.526 -2.802", "H 1.963 1.159 -3.076"]}, "run_times": ["search by a learned potential (OrbMol-v2) plus a model of solvation, 3 runs (11 to 22 atoms): 73 to 1,140 s each on 16 vCPUs (AMD EPYC).", "convergence of saddles, with the descents to their ends, by B3LYP-D4 in C-PCM water, in PySCF, 4 runs (22 atoms): 468 to 806 s each on 8 vCPUs (AMD EPYC, Intel Xeon).", "relaxation of the lowest candidates by B3LYP-D4 in C-PCM water, in PySCF, 3 runs (22 atoms): 240 to 490 s each on 8 vCPUs (AMD EPYC, Intel Xeon).", "vibrations by B3LYP-D4 in C-PCM water, in PySCF, 5 runs (22 atoms): 339 to 478 s each on 16 vCPUs (AMD EPYC, Intel Xeon).", "def2-TZVPD single points in PySCF, in four functionals in SMD water, and in ωB97M-V also in C-PCM and a vacuum, 11 runs (2 to 22 atoms): 11 to 462 s each on 4 vCPUs (AMD EPYC).", "relaxation of the lowest candidates by B3LYP-D4 in C-PCM water, in PySCF, 5 runs (2 to 11 atoms): 12 to 117 s each on 4 vCPUs (AMD EPYC).", "vibrations by B3LYP-D4 in C-PCM water, in PySCF, 5 runs (2 to 11 atoms): 7 to 183 s each on 4 vCPUs (AMD EPYC).", "search by a learned potential (OrbMol-v2) plus a model of solvation, 3 runs (2 to 8 atoms): 11 to 142 s each on 4 vCPUs (AMD EPYC)."]}